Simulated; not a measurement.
{"formula": "EuHfRh2", "space_group": "P4/mmm", "property": "relaxed structure and formation energy", "method": {"name": "r²SCAN", "program": "dft", "known_error": "On alloys and other crystals with few anions or none in our tests, it missed measured formation enthalpies by 0.05 eV per atom and volumes by 1.5% on average. Its competing phases and elements may have used any of our builds. Put on one zero, their energies agreed within 0.13 meV per atom in nine of ten, but about one magnetic run in fifty ended in another state."}, "notes": ["A learned potential took the relaxation's first steps, and DFT finished it. No distortion of lower symmetry was looked for, except any that an order of spins or orbitals brings, so the crystal may be unstable against one.", "The values with spin–orbit coupling rest on a further run, with no atom moved and the spins started along c. All the others leave it out.", "The hull is built from a list of measured and predicted phases of these elements, in the same method. Most of those were relaxed by a learned potential and then loosely by DFT, which in a few left the potential's cell as it was.", "In our tests the cohesive energies of 22 transition metals missed by 0.4 eV per atom on average, and a compound carries its elements' errors in proportion.", "The states at the Fermi level are averaged over about 0.1 eV.", "Our list of phases has no other structure of this formula, so none was compared.", "r²SCAN puts Eu's filled 4f levels too high, which narrows the gap of a compound of divalent Eu or closes it, and its volume can be 5% too small.", "r²SCAN can choose the wrong magnetic order in a metal."], "caution": "Some of these results are doubtful; see the notes after them.", "structure": {"cell": {"a": 3.257, "c": 7.27}, "sites": [["Eu", "1a", 0, 0, 0], ["Hf", "1b", 0, 0, 0.5], ["Rh", "2h", 0.5, 0.5, 0.2927]], "relaxed_in": "r²SCAN", "before_relaxation": {"source": "a calculated one from the Alexandria database", "space_group": "P4/mmm", "cell": {"a": 3.274, "c": 7.324}, "sites": [["Eu", "1a", 0, 0, 0], ["Hf", "1b", 0, 0, 0.5], ["Rh", "2h", 0.5, 0.5, 0.2925]]}}, "values": {"formation_energy_eV_per_atom": -0.747, "energy_above_hull_meV_per_atom": 0, "cohesive_energy_eV_per_atom": 5.6, "band_gap_eV": 0.0, "states_at_fermi_level_per_eV_per_atom": 0.56, "unenhanced_sommerfeld_coefficient_mJ_per_K2_per_mol_of_atoms": 1.32, "density_g_per_cm3": 11.54, "volume_Å3_per_atom": 19.29, "magnetic_order": "ferromagnetic", "kind_of_order_is_decided_in_this_method": true, "net_moment_μB_per_formula_unit": 6.94, "formation_energy_with_spin_orbit_eV_per_atom": -0.756, "band_gap_with_spin_orbit_eV": 0.0, "states_at_fermi_level_with_spin_orbit_per_eV_per_atom": 0.74, "dimensions_of_bonding": 3, "is_polar": false, "nearest_neighbours_Å": {"Hf–Rh": 2.75, "Eu–Rh": 3.14}, "neighbours": {"Eu": "8 Rh at 3.14 Å, 4 Eu at 3.26 Å and 2 Hf at 3.64 Å", "Hf": "8 Rh at 2.75 Å, 4 Hf at 3.26 Å and 2 Eu at 3.64 Å", "Rh": "4 Hf at 2.75 Å, 5 Rh (1 at 3.01 and 4 at 3.26 Å) and 4 Eu at 3.14 Å"}, "lowest_mixture_of_other_formulas": [{"formula": "Hf3Rh5", "space_group": "Pbam", "share_of_atoms": 0.545, "formation_energy_eV_per_atom": -0.945, "structure_is_from": "the Materials Project"}, {"formula": "Eu5Rh2", "space_group": "C2/c", "share_of_atoms": 0.318, "formation_energy_eV_per_atom": -0.373, "structure_is_by_analogy": true}, {"formula": "EuHf2Rh3", "space_group": "P4/mmm", "share_of_atoms": 0.136, "formation_energy_eV_per_atom": -0.821, "structure_is_by_analogy": true}], "energy_above_that_mixture_meV_per_atom": -1}, "notes_on_the_results": {"notes": ["The formation energy is relative to distorted bcc Eu (antiferromagnetic in r²SCAN), hcp Hf and fcc Rh.", "The relaxed crystal is itself among the listed phases, one from Alexandria.", "Spin–orbit coupling's change in the states at the Fermi level is so large that it may come from a sharp peak in the density of states, and is then unreliable."]}, "run_times": {"relaxation_and_ground_state": ["The learned potential PET-OMat, first guess at the structure, which DFT may not use (4 atoms): 10 s on 4 vCPUs (AMD EPYC).", "r²SCAN single point, 10 runs (spin-polarised): from 5 s (4 atoms, 486 k-points, light settings) to 19 s (16 atoms, 128 k-points, light settings) on 4 vCPUs (AMD EPYC), summing to 89 s.", "r²SCAN single point, 3 runs (spin-polarised): from 10 s (16 atoms, 108 k-points, light settings) to 35 s (16 atoms, 800 k-points) on 16 vCPUs (AMD EPYC), summing to 66 s.", "r²SCAN relaxation (4 atoms, 486 k-points, spin-polarised, 4 steps): 14 s on 4 vCPUs (AMD EPYC).", "r²SCAN relaxation, 4 runs (spin-polarised): from 16 s (4 atoms, 3,200 k-points, 5 steps) to 51 s (16 atoms, 800 k-points, 4 steps) on 16 vCPUs, summing to 2.1 min.", "r²SCAN single point with band energies (4 atoms, 3,200 k-points, bands at 270 k-points, spin-polarised): 11 s on 16 vCPUs (AMD EPYC).", "r²SCAN single point with density of states (4 atoms, 2,000 k-points, spin-polarised): 9 s on 16 vCPUs (AMD EPYC).", "r²SCAN+SOC single point with density of states (4 atoms, 2,000 k-points): 17 s on 16 vCPUs (AMD EPYC).", "Together these used 68 vCPU-minutes."]}}